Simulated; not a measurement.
{"formula": "La2AgZn3Ga4", "space_group": "P-4m2", "property": "optical response and colour of a metal", "method": {"name": "r²SCAN", "program": "dft", "known_error": "In our tests on 21 metals, its reflectance near 633 nm missed the measured one by 4 percentage points in the median, but by 19 to 28 in copper, TiN and AuAl₂, and in an earlier test by 38 in VN."}, "notes": ["The spectrum is that of independent particles, without local fields or spin–orbit coupling. The free electrons' damping isn't calculated, but taken as 0.1 eV. The transitions between bands are smeared by 0.1 eV, and their lifetimes, which would smooth peaks and dips, are left out.", "A reflectance is a flat surface's at normal incidence, and the colour is that of its mirror reflection in daylight. They and ε are means over polarisations. The film is free-standing and has that mean ε, and the sunlight is AM1.5G. The sphere is far smaller than the wavelength, and a value for a range is a mean over photon energy.", "r²SCAN misplaces the f levels of La, so the transitions from or to them are unreliable.", "The lowest plasmon is taken as the first energy at which ε₁ rises through zero with an ε₂ under 2, or under 5 if that zero is sharp. The strongest peak of energy loss can lie far higher. Over 8 eV ε₁ often grazes zero, so the plasmon can be many eV wide, and another zero could have counted. Its energy hasn't been tested against measurement."], "structure": {"cell": {"a": 4.341, "c": 10.567}, "sites": [["La", "2g", 0, 0.5, 0.2547], ["Ag", "1a", 0, 0, 0], ["Zn", "1b", 0.5, 0.5, 0], ["Zn", "2g", 0, 0.5, 0.631], ["Ga", "1c", 0.5, 0.5, 0.5], ["Ga", "1d", 0, 0, 0.5], ["Ga", "2g", 0, 0.5, 0.865]], "relaxed_in": "r²SCAN", "starting_structure": "a calculated one from the Alexandria database"}, "values": {"unscreened_plasma_energy_of_free_electrons_eV": 4.77, "least_unscreened_plasma_energy_over_polarisations_eV": 4.24, "polarisation_of_plasmon_and_onset": "across c", "lowest_plasmon_eV": 13.09, "interband_onset_eV": null, "reflectance_percent": {"450 nm": 55, "550 nm": 57, "633 nm": 57, "650 nm": 57}, "permittivity_at_633_nm": {"ε1": -1.7, "ε2": 23}, "interband_ε2": {"0.5 eV": 53, "0.75 eV": 38, "1 eV": 28, "1.25 eV": 22, "1.5 eV": 25, "2 eV": 23, "3 eV": 14, "5 eV": 8.0}, "plasmonic_quality_−ε1/ε2_at_633_nm": 0.08, "colour_CIELAB": {"L*": 80, "a*": 0, "b*": 1, "C*": 1}, "sunlight_absorbed_by_an_opaque_piece_percent": 39, "daylight_through_a_10_nm_film_percent": 21, "width_of_hyperbolic_range_eV": 0.0, "absorption_of_a_small_sphere_in_water_um2_per_um3": {"400 to 700 nm": 15, "700 to 1350 nm": 5.6}, "mean_interband_ε2_from_800_to_2500_nm": 31}, "ground_state": {"method": "r²SCAN", "program": "dft", "energy_above_hull_meV_per_atom": 28, "magnetic_order": "none"}, "notes_on_the_results": {"notes": ["The free electrons' plasma energy is 4.77 eV (5.0 across c and 4.2 along c). The plasmon is given for light polarised across c, where the crystal conducts best. That polarisation's ε₁ first rises through zero at 1.23 eV, but with an ε₂ of 26 that is too damped to count as a plasmon. The lowest zero that is sharp, or has little loss, is the plasmon at 13.09 eV.", "For light polarised across c, the ε₂ of the transitions between bands is already over 1 at 0.3 eV, the lowest energy that is looked at, so no onset is given. A clear window, in which it stays under 1 just above the plasmon, is looked for only where the plasmon lies under 5 eV.", "At 633 nm, depending on the polarisation, it reflects 60% across c and 51% along c, a contrast of 9 points.", "The absorption of a small sphere of it in water has no strong, clear peak between 0.5 and 5 eV, but rises to 66 μm² per μm³ by 5 eV. The sphere's plasmon needs ε₁ near −3.5 and a small ε₂.", "From 2.28 eV to 2.75 eV, ε₁ is negative for one polarisation and positive for another, and that is the widest of several such stretches. But to count as hyperbolic it has to be larger in size than ε₂ in both, and no such range is 0.05 eV wide. Within that stretch it comes nearest at 2.56 eV, where ε is −5.5 + 18i across c and 0.56 + 15i along c."]}, "run_times": {"this_property": ["r²SCAN single point with independent-particle optics (10 atoms, 294 k-points, 147-point k-mesh for the optics, 148 bands, k·p interpolation between the k-points): 99 s on 4 vCPUs (AMD EPYC)."]}}